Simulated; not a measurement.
{"material": "amorphous SiO₂/largely crystalline HfO₂ with an oxide layer of 50% Be and 50% Nb", "family": "dipole layers between amorphous silica and largely crystalline hafnia", "design": {"dopant": "Nb", "codopant": "Be", "share": 50}, "added_cations_1e14_per_cm2": {"Be": 3.63, "Nb": 3.63}, "method": "Learned potentials made this structure. NEP89 quenched the two films, and PET-MAD relaxed them, and then, with every mass set to 25 u, melted the middle of the stack at 5000 K, held it at 3200 K for 4.5 ps, cooled it to 1400 K in 9 ps and then to 100 K, and relaxed it. r²SCAN at 500 eV (PAW, Γ point, dipole correction) then relaxed it for up to 12 steps, towards 0.12 eV/Å. Atoms tagged 0 stayed where the potentials put them, and those tagged 2 moved as one body. The undoped stacks' and crystalline oxides' values were calculated beforehand in the DFT code, with the same PAW files. A threshold shift is the vacuum step of a blank, which is the same stack with a layer of HfO₂, less this stack's.", "check_against_measurements": "This method missed its check: for six elements, differences between mean shifts were 0.32 V off, where 0.25 was allowed and predicting no change gives 0.44. That supports a large change's direction, and not its size. The other quantities are unchecked. No measured shift was compared for Be. No measured shift was compared for Nb.", "limits": "There is no silicon channel, gate metal or fixed charge, and the layer was put at the interface by hand. The potentials have no explicit long-range electrostatics. PET-MAD's energies favour large dipoles more than r²SCAN's do, so it probably exaggerates differences between layers. The slab's free faces can set its gap. The melt's height is fixed by an assumed volume for each oxide, which the added thickness mostly repeats.", "note": "This is one small glass. Its step scatters from glass to glass by 0.6 to 1.2 V, depending on the layer, so only the mean of many is a prediction. A state's shares are as the DFT code divides it among the atoms, and another division would give other shares.", "zero_of_the_shifts": "The blank only adds HfO₂ to HfO₂, which should shift nothing, yet its vacuum step lies 0.26 ± 0.05 V from that of the stack with no layer, for an unknown cause. So the zero of these shifts is unsure by about that much, and those from the blank were mostly more negative than the measured ones. This layer's mean shift is negative from the blank and positive from the stack with no layer, so the calculation doesn't show which way it moves a threshold.", "threshold_shift_of_all_cells_V": {"mean": -0.103, "standard_error": 0.074, "cells": 126, "mean_from_the_stack_with_no_layer": 0.166}, "r2SCAN": {"vacuum_step_hafnia_less_silica_eV": -1.619, "slab_gap_eV": 1.926, "highest_filled_state_shares": {"Si": 0.06, "O": 0.94, "Hf": 0.0, "Nb": 0.0, "Be": 0.0}, "lowest_empty_state_shares": {"Si": 0.01, "O": 0.32, "Hf": 0.05, "Nb": 0.62, "Be": 0.0}, "threshold_shift_V": 1.222, "largest_force_left_eV_per_angstrom": 0.096, "dopants": {"Be": {"effective_coordination_number": 3.61, "oxygen_bond_angstrom": 1.619, "share_of_its_oxygens_on_Si": 0.36, "share_of_its_oxygens_on_Hf": 0.71}, "Nb": {"effective_coordination_number": 5.32, "oxygen_bond_angstrom": 1.966, "share_of_its_oxygens_on_Si": 0.24, "share_of_its_oxygens_on_Hf": 0.71}}, "Si_O_Si_bridges": 40, "oxygens_on_one_Si": 17, "O_O_bonds": 0}, "structure_from_the_learned_potentials": {"cell_angstrom": [10.5, 10.5, 30.0], "elements": "Si O O Si Si Si Si O O Si Si O Si O O O O O O Si O O Si O O O O Si O Si O Si O O O O O O Si O O O Si O Si O Si Si O Si O Si Si O O Si O O O O O O O Si O Si O O O O O O O O O O Hf O O O O O O Hf Hf O Hf Hf Hf Hf O Hf O O Hf Hf Hf O O O O O O Hf Hf O O O O O O O Hf O O Hf O O O O O Hf O Hf O O O O O O O Hf O Hf O Hf Hf O O O Hf O Hf Hf O Nb O O O Be Nb O O Be O O Nb O O Be O O Nb O Be O", "tags": "1110011111001010100011011001101010001010101110000111001010011011011101011112112112111111121112112111212211211121221112212111221212211211211122111111111111111111111111", "positions_angstrom": [[1.046, 7.538, 12.235], [3.132, 4.635, 10.666], [2.155, 9.34, 18.671], [3.596, 3.694, 6.804], [5.059, 10.08, 8.624], [9.253, 4.359, 11.772], [5.745, 7.248, 13.239], [5.722, 0.689, 15.321], [3.756, 1.773, 17.498], [2.163, 8.018, 19.635], [6.963, 6.134, 8.391], [6.933, 4.547, 8.682], [9.722, 9.618, 11.125], [4.485, 0.013, 5.414], [4.121, 1.737, 13.394], [4.47, 0.942, 7.928], [1.666, 1.628, 12.573], [0.477, 1.61, 8.071], [4.698, 9.013, 7.476], [1.615, 8.083, 7.263], [0.339, 4.301, 11.541], [0.087, 5.864, 9.438], [4.222, 6.594, 6.757], [1.002, 10.267, 14.361], [8.247, 3.345, 10.968], [10.227, 4.294, 7.413], [6.672, 10.283, 8.79], [4.65, 9.392, 11.599], [5.967, 10.091, 12.244], [5.058, 1.201, 6.41], [7.077, 4.091, 15.042], [3.952, 9.093, 6.012], [10.011, 0.077, 9.89], [4.401, 7.62, 5.476], [2.312, 8.982, 6.054], [0.42, 6.954, 7.19], [4.732, 7.842, 12.124], [8.428, 6.353, 7.689], [4.034, 3.469, 9.973], [5.656, 6.439, 7.499], [0.616, 8.957, 11.606], [4.059, 3.789, 8.352], [3.18, 1.345, 12.077], [3.494, 2.03, 10.667], [7.2, 3.278, 9.672], [4.502, 2.638, 5.96], [7.608, 0.792, 7.892], [0.862, 3.185, 7.888], [8.03, 2.126, 8.763], [7.877, 7.12, 11.024], [2.178, 7.938, 13.39], [1.347, 5.041, 10.391], [9.959, 5.845, 7.929], [2.048, 3.235, 6.788], [8.754, 8.397, 10.686], [10.395, 0.1, 8.325], [6.821, 6.95, 9.818], [1.39, 3.783, 9.315], [3.802, 5.15, 6.156], [4.547, 9.478, 10.005], [3.347, 10.216, 12.08], [8.996, 0.065, 7.462], [10.098, 1.832, 14.062], [5.671, 4.78, 14.924], [0.916, 9.347, 8.064], [1.133, 1.366, 14.076], [5.674, 3.135, 10.278], [7.298, 7.382, 12.606], [6.688, 1.162, 6.575], [1.655, 6.49, 11.233], [2.917, 7.122, 7.672], [8.64, 5.77, 11.298], [3.777, 0.046, 20.464], [1.183, 3.816, 19.91], [9.678, 9.824, 19.664], [6.678, 0.349, 24.586], [5.233, 7.956, 16.697], [10.257, 3.737, 15.873], [8.608, 6.125, 22.946], [9.586, 4.581, 18.414], [9.358, 10.157, 16.695], [9.872, 4.085, 22.205], [0.776, 7.879, 20.415], [6.85, 10.173, 13.961], [0.052, 5.33, 14.598], [6.36, 4.022, 20.175], [2.486, 0.732, 18.906], [5.8, 6.104, 19.832], [0.055, 2.49, 21.166], [5.205, 5.925, 23.456], [1.303, 0.94, 20.488], [5.563, 2.367, 21.545], [7.57, 5.928, 18.992], [3.518, 9.517, 23.414], [5.7, 10.171, 19.611], [10.324, 6.105, 21.614], [7.544, 7.703, 22.24], [3.71, 2.574, 20.327], [7.776, 1.437, 13.948], [0.734, 8.164, 16.068], [6.59, 4.927, 24.43], [2.996, 4.444, 17.606], [0.31, 7.626, 22.71], [5.438, 9.968, 23.396], [0.798, 3.844, 17.801], [7.523, 10.217, 18.722], [7.352, 2.792, 22.497], [6.546, 8.251, 20.252], [3.972, 5.036, 19.782], [8.972, 7.528, 20.805], [1.93, 2.588, 22.331], [2.063, 6.793, 18.54], [2.682, 0.66, 22.159], [6.003, 7.996, 23.566], [8.923, 2.41, 19.79], [8.326, 8.295, 19.029], [5.212, 5.898, 16.0], [6.323, 0.381, 21.779], [4.564, 4.212, 22.433], [5.855, 1.686, 19.509], [3.451, 6.657, 23.958], [2.816, 4.136, 21.373], [1.059, 5.676, 16.553], [9.222, 0.868, 18.327], [8.486, 9.383, 22.858], [9.83, 0.917, 22.301], [5.776, 8.261, 14.548], [8.842, 2.512, 24.536], [7.39, 8.118, 17.044], [1.778, 5.751, 21.924], [4.398, 1.403, 22.983], [4.667, 3.221, 18.617], [4.681, 6.814, 18.286], [8.12, 1.041, 23.417], [8.965, 10.445, 12.27], [10.174, 9.392, 21.592], [8.244, 4.168, 23.631], [6.293, 3.886, 17.66], [0.733, 1.761, 18.018], [6.155, 6.23, 21.761], [2.401, 7.784, 22.714], [1.396, 9.715, 22.462], [8.572, 2.862, 15.202], [3.062, 5.44, 15.774], [9.028, 6.64, 15.146], [2.129, 8.885, 14.985], [8.347, 2.404, 17.225], [4.952, 9.479, 17.925], [3.286, 7.833, 20.829], [9.077, 1.094, 13.177], [7.844, 3.887, 18.754], [3.394, 10.206, 15.444], [4.416, 3.724, 15.202], [8.82, 7.458, 13.741], [1.975, 5.181, 14.199], [8.449, 8.917, 14.4], [4.067, 1.588, 15.287], [3.307, 7.5, 15.919], [2.116, 2.022, 15.174], [0.83, 7.027, 17.391], [5.501, 5.672, 13.534], [9.185, 4.226, 13.435], [9.14, 8.362, 16.172], [10.256, 6.991, 13.122], [3.344, 5.844, 18.557], [9.812, 7.5, 17.869]]}, "structure_after_r2SCAN": {"cell_angstrom": [10.5, 10.5, 30.0], "elements": "Si O O Si Si Si Si O O Si Si O Si O O O O O O Si O O Si O O O O Si O Si O Si O O O O O O Si O O O Si O Si O Si Si O Si O Si Si O O Si O O O O O O O Si O Si O O O O O O O O O O Hf O O O O O O Hf Hf O Hf Hf Hf Hf O Hf O O Hf Hf Hf O O O O O O Hf Hf O O O O O O O Hf O O Hf O O O O O Hf O Hf O O O O O O O Hf O Hf O Hf Hf O O O Hf O Hf Hf O Nb O O O Be Nb O O Be O O Nb O O Be O O Nb O Be O", "tags": "1110011111001010100011011001101010001010101110000111001010011011011101011112112112111111121112112111212211211121221112212111221212211211211122111111111111111111111111", "positions_angstrom": [[0.918, 7.601, 12.203], [3.097, 4.674, 10.669], [1.759, 9.633, 18.598], [3.596, 3.694, 6.804], [5.059, 10.08, 8.624], [9.168, 4.442, 11.728], [5.576, 7.351, 13.174], [5.452, 0.844, 15.329], [3.394, 2.004, 17.432], [1.764, 8.31, 19.56], [6.963, 6.134, 8.391], [6.933, 4.547, 8.682], [9.624, 9.701, 11.101], [4.485, 0.013, 5.414], [3.924, 1.873, 13.361], [4.47, 0.942, 7.928], [1.501, 1.721, 12.446], [0.477, 1.61, 8.071], [4.698, 9.013, 7.476], [1.615, 8.083, 7.263], [0.256, 4.334, 11.544], [0.088, 5.874, 9.436], [4.222, 6.594, 6.757], [0.73, 10.409, 14.225], [8.191, 3.387, 10.965], [10.227, 4.294, 7.413], [6.672, 10.283, 8.79], [4.503, 9.492, 11.568], [5.812, 10.203, 12.219], [5.058, 1.201, 6.41], [6.819, 4.256, 14.991], [3.952, 9.093, 6.012], [9.959, 0.126, 9.863], [4.401, 7.62, 5.476], [2.312, 8.982, 6.054], [0.42, 6.954, 7.19], [4.584, 7.938, 12.051], [8.428, 6.353, 7.689], [4.002, 3.505, 9.964], [5.656, 6.439, 7.499], [0.516, 8.997, 11.519], [4.059, 3.789, 8.352], [3.034, 1.434, 12.026], [3.438, 2.071, 10.627], [7.166, 3.271, 9.658], [4.502, 2.638, 5.96], [7.608, 0.792, 7.892], [0.862, 3.185, 7.888], [8.03, 2.126, 8.763], [7.778, 7.184, 11.001], [2.005, 8.07, 13.374], [1.312, 5.049, 10.398], [9.959, 5.845, 7.929], [2.048, 3.235, 6.788], [8.618, 8.492, 10.707], [10.395, 0.1, 8.325], [6.75, 6.978, 9.788], [1.39, 3.783, 9.315], [3.802, 5.15, 6.156], [4.442, 9.556, 9.983], [3.204, 10.307, 12.068], [8.996, 0.065, 7.462], [9.886, 2.038, 13.915], [5.409, 4.942, 14.88], [0.916, 9.347, 8.064], [0.894, 1.503, 13.921], [5.641, 3.151, 10.279], [7.158, 7.418, 12.579], [6.688, 1.162, 6.575], [1.566, 6.502, 11.286], [2.917, 7.122, 7.672], [8.596, 5.856, 11.218], [3.362, 0.341, 20.386], [0.718, 4.123, 19.843], [9.249, 10.102, 19.582], [6.23, 0.642, 24.503], [4.911, 8.171, 16.596], [9.997, 3.899, 15.814], [8.16, 6.418, 22.862], [9.164, 4.844, 18.239], [9.001, 10.41, 16.599], [9.424, 4.378, 22.121], [0.383, 8.183, 20.351], [6.585, 10.341, 13.969], [-0.199, 5.523, 14.562], [5.915, 4.29, 20.068], [2.068, 1.03, 18.839], [5.391, 6.361, 19.764], [-0.387, 2.78, 21.09], [4.758, 6.218, 23.372], [0.867, 1.227, 20.418], [5.118, 2.651, 21.454], [7.168, 6.185, 18.928], [3.07, 9.81, 23.33], [5.292, 10.429, 19.517], [9.876, 6.4, 21.547], [7.097, 7.996, 22.156], [3.245, 2.859, 20.219], [7.556, 1.569, 13.874], [0.434, 8.421, 16.048], [6.142, 5.22, 24.346], [2.632, 4.682, 17.558], [-0.138, 7.919, 22.626], [4.99, 10.261, 23.312], [0.418, 4.11, 17.721], [7.108, 10.495, 18.606], [6.904, 3.085, 22.413], [6.143, 8.529, 20.169], [3.548, 5.33, 19.739], [8.55, 7.811, 20.729], [1.482, 2.882, 22.247], [1.693, 7.069, 18.476], [2.234, 0.953, 22.075], [5.556, 8.289, 23.482], [8.489, 2.697, 19.692], [7.93, 8.561, 18.929], [4.94, 6.095, 15.915], [5.876, 0.674, 21.695], [4.116, 4.505, 22.349], [5.424, 1.948, 19.44], [3.004, 6.95, 23.874], [2.374, 4.434, 21.295], [0.732, 5.928, 16.485], [8.803, 1.122, 18.206], [8.039, 9.676, 22.774], [9.383, 1.21, 22.218], [5.558, 8.39, 14.468], [8.395, 2.806, 24.452], [7.077, 8.357, 16.952], [1.331, 6.044, 21.84], [3.95, 1.696, 22.899], [4.276, 3.487, 18.542], [4.316, 7.014, 18.166], [7.672, 1.334, 23.333], [8.895, 10.581, 12.208], [9.734, 9.686, 21.511], [7.796, 4.461, 23.547], [5.902, 4.112, 17.553], [0.342, 2.039, 17.958], [5.725, 6.511, 21.689], [1.954, 8.077, 22.63], [0.949, 10.008, 22.378], [8.324, 3.037, 15.077], [2.798, 5.637, 15.724], [8.768, 6.849, 15.091], [1.859, 9.075, 14.923], [7.976, 2.644, 17.107], [4.593, 9.66, 17.857], [2.89, 8.119, 20.753], [8.856, 1.254, 13.072], [7.455, 4.148, 18.634], [3.14, 10.358, 15.38], [4.147, 3.894, 15.172], [8.594, 7.622, 13.67], [1.72, 5.342, 14.17], [8.205, 9.097, 14.316], [3.797, 1.775, 15.249], [3.008, 7.682, 15.87], [1.868, 2.129, 15.057], [0.491, 7.284, 17.319], [5.269, 5.792, 13.471], [8.972, 4.404, 13.39], [8.858, 8.58, 16.099], [10.08, 7.144, 13.095], [2.97, 6.116, 18.495], [9.466, 7.748, 17.825]]}, "run_times": ["melt and quench of 2 cells with the learned potential PET-MAD, 64 runs (166 atoms): 3,505 to 8,430 s each on 4 vCPUs (AMD EPYC).", "r²SCAN relaxation, 128 runs (166 atoms): 115 to 928 s each on 16 vCPUs (AMD EPYC, Intel Xeon).", "HSE06 single point, 4 runs (166 atoms): 408 to 660 s each on 16 vCPUs (AMD EPYC, Intel Xeon)."]}